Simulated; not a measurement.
{"formula": "CsAgCu2Br4", "space_group": "I222", "property": "Bader charges", "method": {"name": "r²SCAN+rVV10, with Bader's analysis of the density", "program": "our DFT code", "known_error": "In our tests on over 100 crystals, our DFT code's and VASP's mean charges of an element differed by 0.01 e in the median, and by about 0.3 e at most, in perchlorates, where our DFT code's match a calculation with all the electrons."}, "notes": ["A Bader charge is not an oxidation state: in a salt it's usually smaller, and in an alloy it also counts how the atoms share the space.", "Our own script averages the atoms' charges, and gives any maximum of the density on a bond between two like atoms of a non-metal or metalloid to those atoms.", "The remaining notes are on the crystal's structure and ground state.", "r²SCAN binds monovalent Cu in halides too weakly against divalent Cu and the metal, by 0.3 to 0.5 eV for each Cu atom in our tests against measurement. So it makes the real CuCl, CuBr and CuI unstable, and halides with less Cu too stable.", "r²SCAN+rVV10 puts Cu's and Ag's filled d levels too high, so such a compound's gap is typically 1 to 2 eV too narrow, and can close."], "values": {"mean_charges_e": {"Cs": 0.84, "Ag": 0.48, "Cu": 0.45, "Br": -0.55}, "mean_basin_volumes_Å3": {"Cs": 36.3, "Ag": 23.5, "Cu": 18.6, "Br": 35.7}}, "structure": {"cell": {"a": 6.815, "b": 8.437, "c": 8.671}, "sites": [["Cs", "2a", 0, 0, 0], ["Ag", "2c", 0, 0, 0.5], ["Cu", "4j", 0, 0.5, 0.1469], ["Br", "8k", 0.2496, 0.1738, 0.3247]], "relaxed_in": "r²SCAN+rVV10", "starting_structure": "a calculated one from the Alexandria database"}, "ground_state": {"method": "r²SCAN+rVV10", "program": "our DFT code", "energy_above_hull_meV_per_atom": 57, "magnetic_order": "none"}, "notes_on_the_results": {"notes": ["The basins leave out 4% of the cell, where the density is under 0.001 electrons per bohr³."]}, "run_times": {"this_property": ["Our DFT code, r²SCAN+rVV10 single point with Bader charges (8 atoms, 192 k-points): 47 s on 4 vCPUs (Intel Xeon)."]}}